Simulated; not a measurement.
{"formula": "TiRh3Ga2", "space_group": "Cmmm", "property": "optical response and colour of a metal", "method": {"name": "r²SCAN", "program": "dft", "known_error": "In our tests on 21 metals, its reflectance near 633 nm missed the measured one by 4 percentage points in the median, but by 19 to 28 in copper, TiN and AuAl₂, and in an earlier test by 38 in VN."}, "notes": ["The spectrum is that of independent particles, without local fields or spin–orbit coupling. The free electrons' damping isn't calculated, but taken as 0.1 eV. The transitions between bands are smeared by 0.1 eV, and their lifetimes, which would smooth peaks and dips, are left out.", "A reflectance is a flat surface's at normal incidence, and the colour is that of its mirror reflection in daylight. They and ε are means over polarisations. The film is free-standing and has that mean ε, and the sunlight is AM1.5G. The sphere is far smaller than the wavelength, and a value for a range is a mean over photon energy.", "The lowest plasmon is taken as the first energy at which ε₁ rises through zero with an ε₂ under 2, or under 5 if that zero is sharp. The strongest peak of energy loss can lie far higher. Over 8 eV ε₁ often grazes zero, so the plasmon can be many eV wide, and another zero could have counted. Its energy hasn't been tested against measurement."], "structure": {"cell": {"a": 4.161, "b": 12.455, "c": 6.451}, "sites": [["Ti", "4i", 0, 0.1597, 0], ["Rh", "4k", 0, 0, 0.2608], ["Rh", "8n", 0, 0.3331, 0.2485], ["Ga", "2b", 0.5, 0, 0], ["Ga", "2c", 0.5, 0, 0.5], ["Ga", "4j", 0, 0.1708, 0.5]], "relaxed_in": "r²SCAN", "starting_structure": "a calculated one from the Alexandria database"}, "values": {"unscreened_plasma_energy_of_free_electrons_eV": 4.02, "least_unscreened_plasma_energy_over_polarisations_eV": 2.47, "polarisation_of_plasmon_and_onset": "along c", "lowest_plasmon_eV": 19.11, "interband_onset_eV": null, "reflectance_percent": {"450 nm": 53, "550 nm": 50, "633 nm": 48, "650 nm": 48}, "permittivity_at_633_nm": {"ε1": 13, "ε2": 18}, "interband_ε2": {"0.5 eV": 30, "0.75 eV": 21, "1 eV": 22, "1.25 eV": 16, "1.5 eV": 17, "2 eV": 18, "3 eV": 22, "5 eV": 9.4}, "colour_CIELAB": {"L*": 76, "a*": -1, "b*": -3, "C*": 3}, "sunlight_absorbed_by_an_opaque_piece_percent": 48, "daylight_through_a_10_nm_film_percent": 20, "width_of_hyperbolic_range_eV": 0.0, "absorption_of_a_small_sphere_in_water_um2_per_um3": {"400 to 700 nm": 9.1, "700 to 1350 nm": 5.0}, "mean_interband_ε2_from_800_to_2500_nm": 20}, "ground_state": {"method": "r²SCAN", "program": "dft", "energy_above_hull_meV_per_atom": 51, "magnetic_order": "none"}, "notes_on_the_results": {"notes": ["The free electrons' plasma energy is 4.02 eV (2.9 along a, 2.5 along b and 5.8 along c). The plasmon is given for light polarised along c, where the crystal conducts best. That polarisation's ε₁ first rises through zero at 1.45 eV, but with an ε₂ of 16 that is too damped to count as a plasmon. The lowest zero that is sharp, or has little loss, is the plasmon at 19.11 eV.", "Up to 8 eV, the mean ε₂ of the transitions between bands has a local peak of 24 at 2.8 eV. For light polarised along c, the ε₂ of the transitions between bands is already over 1 at 0.3 eV, the lowest energy that is looked at, so no onset is given. A clear window, in which it stays under 1 just above the plasmon, is looked for only where the plasmon lies under 5 eV.", "The absorption of a small sphere of it in water has no strong, clear peak between 0.5 and 5 eV, but rises to 57 μm² per μm³ by 5 eV. The sphere's plasmon needs ε₁ near −3.5 and a small ε₂.", "From 0.46 eV to 1.45 eV, ε₁ is negative for one polarisation and positive for another, and that is the widest of several such stretches. But to count as hyperbolic it has to be larger in size than ε₂ in both, and no such range is 0.05 eV wide. Within that stretch it comes nearest at 0.78 eV, where ε is 5.4 + 20i along a, 19 + 24i along b and −34 + 31i along c."]}, "run_times": {"this_property": ["r²SCAN single point with independent-particle optics (12 atoms, 384 k-points, 183 bands, k·p interpolation between the k-points): 2.4 min on 4 vCPUs (AMD EPYC)."]}}